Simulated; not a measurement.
{"material": "TaB₂ on AlN(10-10)", "family": "contacts to nitride semiconductors", "design": {"semiconductor": "AlN", "face": "(10-10)", "contact": "TaB2"}, "name": "TaB₂ on AlN(10-10)", "semiconductor": "AlN", "semiconductor_face": "(10-10)", "contact": "TaB2", "contact_structure": "AlB₂ type", "contact_space_group": "P6/mmm", "spin": "none, so any magnetic order is left out", "terminating_element": null, "segregated_element": null, "method": "Periodic cells of alternating semiconductor and contact, each with two interfaces and its own orientation of the contact, which takes the strain. The learned potential PET-MAD chose each cell's endings and arrangement. Our DFT code then relaxed all but the semiconductor's middle in r²SCAN (PAW, 480 eV). A barrier joins r²SCAN's Fermi level to the bulk's HSE06 band edges through the electrostatic potential in that middle, with spin–orbit coupling in the valence edge. It and the interface energy are means of the cell's two interfaces. The interface energy is against the bulk semiconductor and the strained contact, whose strain energy is the learned potential's, at the chemical potentials given, which are in the middle of any range that is left free, and against the pure element for any added atoms. That with no reservoir has each cell at the potentials that favour it least, of those that the two crystals allow. A relaxation has settled once its forces are under 0.12 eV/Å and the next step promises under 0.03 eV, or once they are under 0.35 eV/Å and two steps have gained under 0.03 eV.", "check_against_measurements": {"summary": "This method failed its comparison with measurements on such contacts. Against published electron barriers of 13 contacts on GaN and AlN, it was 1.16 eV off (root mean square), though studies of n-type and p-type layers differ by more than that among themselves. Within one study, the difference between two contacts was 1.00 eV off, which is worse than the 0.42 eV of predicting none. AlGaN₂, BN, most compounds and interface energies are unchecked. That comparison came before the search was made to favour stoichiometric faces, and a rerun of most of its cases was still worse than predicting none. The calculated gaps of GaN and AlN are 3.15 and 5.61 eV, against a measured 3.43 (Liu et al., MRS Proceedings) and 6.02 (Physical Review B 82, 075208, 2010). So these values are this method's, and aren't known to be a real contact's.", "properties": {}}, "notes": ["with one cell, the barrier is that of the arrangement found, and another search could give a different one", "every interface is clean and at 0 K; the search lets the outer 3 to 4 Å of each crystal mix, which for a reactive metal can take up most or all of the contact, as that may be only 11 Å thick", "the search is short and can miss the lowest arrangement, and the barriers have no image lowering or band bending", "the k-mesh is shifted to leave out the zone's centre, so states at a band's very edge aren't sampled; a negative barrier means that the Fermi level lies in the band, and its size is rough", "VASP supplied the band edges' small steps from the k-mesh to the true extrema, and the spin–orbit shift", "in choosing the cells, any more or less N than a stoichiometric face has was priced at whichever end of the semiconductor's range of chemical potentials favours it least"], "electron_barrier_eV": 2.43, "hole_barrier_eV": 3.18, "hse06_band_gap_eV": 5.61, "interface_energy_J_per_m2": 2.22, "interface_energy_with_no_reservoir_J_per_m2": 2.62, "values_are": "means over the cells", "cells_without_a_result": 0, "barrier_standard_error_eV": 0.27, "barrier_standard_error_is": "from the 0.27 eV by which such a contact's cells usually scatter", "chemical_potentials_against_the_elements_eV": {"Al": -1.63, "N": -1.63, "Ta": -1.02, "B": -0.51}, "cells": [{"contact_face": "(10-10)", "contact_strains_percent": [0.5, 0.3], "area_angstrom2": 61.8, "formula": "Al72B54N72Ta24", "electron_barrier_eV": 2.43, "hole_barrier_eV": 3.18, "interface_energy_J_per_m2": 2.22, "k_mesh": [4, 4, 1], "largest_force_eV_per_angstrom": 0.094, "relaxation_settled": true, "thickest_mixed_layer_angstrom": 0.0, "contact_atoms": 78, "contact_atoms_over_3.6_angstrom_from_the_semiconductors": 48, "structure_from_the_learned_potential": {"lattice_angstrom": [[6.212, 0.0, 0.0], [0.0, 9.947, 0.0], [-3.102, 0.842, 36.55]], "species": ["B", "B", "B", "B", "B", "B", "Ta", "Ta", "Ta", "Ta", "Ta", "Ta", "B", "B", "B", "B", "B", "B", "B", "B", "B", "Al", "Al", "N", "N", "Al", "Al", "N", "N", "N", "N", "Al", "Al", "Al", "N", "N", "Al", "Al", "Al", "N", "N", "Al", "N", "Al", "N", "N", "N", "N", "N", "Al", "Al", "Al", "Al", "Al", "N", "Al", "N", "Al", "N", "Al", "N", "Al", "N", "Al", "N", "Al", "N", "Al", "N", "Al", "N", "Al", "N", "Al", "N", "Al", "N", "Al", "N", "Al", "N", "Al", "N", "Al", "N", "Al", "N", "Al", "N", "Al", "N", "Al", "N", "Al", "N", "Al", "N", "Al", "N", "Al", "N", "Al", "N", "Al", "N", "Al", "N", "Al", "N", "Al", "N", "Al", "N", "Al", "N", "Al", "N", "Al", "N", "Al", "N", "Al", "N", "Al", "N", "Al", "N", "Al", "N", "Al", "N", "Al", "N", "Al", "Al", "Al", "Al", "N", "N", "N", "N", "N", "Al", "N", "Al", "N", "N", "Al", "Al", "Al", "N", "N", "Al", "Al", "Al", "N", "N", "N", "N", "Al", "Al", "N", "N", "Al", "Al", "B", "B", "B", "B", "B", "B", "B", "B", "B", "Ta", "Ta", "Ta", "Ta", "Ta", "Ta", "B", "B", "B", "B", "B", "B", "B", "B", "B", "B", "B", "B", "Ta", "Ta", "Ta", "Ta", "Ta", "Ta", "B", "B", "B", "B", "B", "B", "B", "B", "B", "B", "B", "B", "Ta", "Ta", "Ta", "Ta", "Ta", "Ta", "B", "B", "B", "B", "B", "B"], "cartesian_positions_angstrom": [[1.551, 8.577, -15.129], [1.552, 1.954, -15.13], [4.657, 8.576, -15.126], [1.553, 5.264, -15.16], [4.657, 1.952, -15.13], [4.659, 5.274, -15.12], [0.022, 3.628, -14.373], [3.084, 3.628, -14.373], [3.08, 6.899, -14.346], [0.027, 6.899, -14.346], [-0.002, 0.307, -14.154], [3.108, 0.307, -14.153], [1.552, 8.5, -13.386], [4.658, 8.443, -13.38], [1.552, 2.046, -13.383], [4.658, 2.098, -13.382], [1.547, 5.243, -13.384], [0.003, 8.351, -12.537], [3.1, 8.352, -12.537], [3.1, 2.213, -12.521], [0.002, 2.214, -12.521], [0.085, 4.946, -11.418], [3.018, 4.948, -11.42], [3.096, 3.01, -11.2], [0.009, 3.01, -11.199], [3.103, 0.129, -11.129], [-0.002, 0.129, -11.129], [0.004, 8.183, -11.053], [3.098, 8.183, -11.052], [4.657, 5.552, -10.548], [1.552, 5.564, -10.377], [4.657, 7.459, -10.314], [1.551, 7.472, -10.273], [4.658, 2.509, -10.272], [4.657, 0.638, -10.264], [1.551, 0.63, -10.257], [1.552, 2.493, -10.252], [4.658, 4.998, -8.588], [1.552, 4.993, -8.538], [4.658, 3.113, -8.525], [4.658, 8.024, -8.52], [4.658, 9.932, -8.484], [1.552, 3.104, -8.506], [1.552, 9.94, -8.473], [1.552, 8.041, -8.495], [6.201, 5.569, -7.665], [3.114, 5.569, -7.665], [6.206, 0.601, -7.612], [3.109, 0.6, -7.612], [6.207, 2.504, -7.61], [3.109, 2.504, -7.61], [6.209, 7.462, -7.608], [3.108, 7.462, -7.608], [3.107, 0.011, -5.814], [3.107, 8.058, -5.83], [3.11, 4.989, -5.835], [3.107, 3.092, -5.834], [6.211, 0.011, -5.814], [6.21, 8.058, -5.83], [6.208, 4.989, -5.835], [6.21, 3.092, -5.834], [1.553, 7.475, -4.931], [1.553, 5.576, -4.931], [1.553, 2.501, -4.931], [1.553, 0.602, -4.931], [4.659, 7.475, -4.931], [4.659, 5.576, -4.931], [4.659, 2.501, -4.931], [4.659, 0.602, -4.931], [4.659, 0.014, -3.138], [4.659, 8.062, -3.138], [4.659, 4.988, -3.138], [4.659, 3.089, -3.138], [1.553, 0.014, -3.138], [1.553, 8.062, -3.138], [1.553, 4.988, -3.138], [1.553, 3.089, -3.138], [3.106, 7.475, -2.242], [3.106, 5.576, -2.242], [3.106, 2.501, -2.242], [3.106, 0.602, -2.242], [6.212, 7.475, -2.242], [6.212, 5.576, -2.242], [6.212, 2.501, -2.242], [6.212, 0.602, -2.242], [6.212, 0.014, -0.448], [6.212, 8.062, -0.448], [6.212, 4.988, -0.448], [6.212, 3.089, -0.448], [3.106, 0.014, -0.448], [3.106, 8.062, -0.448], [3.106, 4.988, -0.448], [3.106, 3.089, -0.448], [4.659, 7.475, 0.448], [4.659, 5.576, 0.448], [4.659, 2.501, 0.448], [4.659, 0.602, 0.448], [1.553, 7.475, 0.448], [1.553, 5.576, 0.448], [1.553, 2.501, 0.448], [1.553, 0.602, 0.448], [1.553, 0.014, 2.242], [1.553, 8.062, 2.242], [1.553, 4.988, 2.242], [1.553, 3.089, 2.242], [4.659, 0.014, 2.242], [4.659, 8.062, 2.242], [4.659, 4.988, 2.242], [4.659, 3.089, 2.242], [6.212, 7.475, 3.138], [6.212, 5.576, 3.138], [6.212, 2.501, 3.138], [6.212, 0.602, 3.138], [3.106, 7.475, 3.138], [3.106, 5.576, 3.138], [3.106, 2.501, 3.138], [3.106, 0.602, 3.138], [3.106, 0.014, 4.931], [3.106, 8.062, 4.931], [3.106, 4.988, 4.931], [3.106, 3.089, 4.931], [6.212, 0.014, 4.931], [6.212, 8.062, 4.931], [6.212, 4.988, 4.931], [6.212, 3.089, 4.931], [1.552, 7.472, 5.813], [1.551, 5.572, 5.831], [1.55, 2.503, 5.835], [1.551, 0.606, 5.833], [4.66, 7.472, 5.813], [4.66, 5.572, 5.831], [4.663, 2.503, 5.835], [4.66, 0.606, 5.833], [4.662, 4.976, 7.608], [1.552, 4.975, 7.608], [1.55, 9.966, 7.608], [4.664, 9.966, 7.608], [1.549, 8.061, 7.612], [4.664, 8.062, 7.612], [1.544, 3.083, 7.665], [4.67, 3.083, 7.665], [3.106, 5.556, 8.496], [3.107, 7.454, 8.472], [3.107, 0.619, 8.504], [0.001, 7.446, 8.484], [6.213, 5.538, 8.521], [6.213, 0.628, 8.522], [3.108, 2.508, 8.539], [0.001, 2.513, 8.589], [3.108, 9.953, 10.248], [3.107, 8.091, 10.256], [6.213, 8.1, 10.263], [0.002, 9.97, 10.269], [3.108, 4.986, 10.276], [0.002, 4.974, 10.316], [3.108, 3.076, 10.38], [6.213, 3.065, 10.549], [4.654, 5.697, 11.057], [1.561, 5.697, 11.057], [1.554, 7.592, 11.128], [4.658, 7.592, 11.128], [1.565, 0.522, 11.196], [4.651, 0.522, 11.197], [1.641, 2.459, 11.42], [4.574, 2.459, 11.421], [4.659, 9.691, 12.524], [1.561, 9.692, 12.524], [4.659, 5.87, 12.541], [1.561, 5.871, 12.541], [3.106, 2.763, 13.388], [0.004, 9.576, 13.388], [3.11, 9.522, 13.389], [0.004, 5.967, 13.384], [3.11, 6.023, 13.39], [4.665, 7.783, 14.155], [1.556, 7.783, 14.156], [1.585, 4.421, 14.346], [4.636, 4.42, 14.346], [4.641, 1.15, 14.384], [1.58, 1.15, 14.385], [0.004, 2.794, 15.13], [0.002, 9.426, 15.138], [3.11, 2.784, 15.166], [0.002, 6.102, 15.127], [3.108, 9.427, 15.14], [3.108, 6.103, 15.131], [4.663, 9.413, 16.034], [4.662, 6.112, 16.012], [4.671, 2.789, 16.079], [1.553, 9.413, 16.034], [1.553, 6.112, 16.014], [1.546, 2.789, 16.079], [3.107, 7.77, 16.899], [3.108, 4.439, 16.934], [3.109, 1.136, 16.961], [0.003, 7.768, 16.898], [0.003, 4.448, 16.936], [0.002, 1.13, 16.961], [4.661, 9.418, 17.833], [4.661, 6.113, 17.803], [4.661, 2.786, 17.855], [1.555, 9.42, 17.832], [1.555, 6.112, 17.805], [1.555, 2.785, 17.855], [3.108, 9.422, 18.733], [3.107, 6.112, 18.697], [3.108, 2.785, 18.746], [0.002, 9.421, 18.732], [0.003, 6.114, 18.698], [0.002, 2.785, 18.744], [1.555, 7.769, 19.599], [1.554, 4.454, 19.608], [1.554, 1.128, 19.654], [4.661, 7.76, 19.601], [4.662, 4.461, 19.608], [4.662, 1.129, 19.654], [3.107, 9.426, 20.534], [3.097, 6.112, 20.476], [3.106, 2.78, 20.531], [0.004, 9.426, 20.534], [0.013, 6.113, 20.477], [0.004, 2.78, 20.53]]}, "structure_relaxed_in_r2scan": {"lattice_angstrom": [[6.212, 0.0, 0.0], [0.0, 9.947, 0.0], [-3.099, 0.833, 36.51]], "species": ["B", "B", "B", "B", "B", "B", "Ta", "Ta", "Ta", "Ta", "Ta", "Ta", "B", "B", "B", "B", "B", "B", "B", "B", "B", "Al", "Al", "N", "N", "Al", "Al", "N", "N", "N", "N", "Al", "Al", "Al", "N", "N", "Al", "Al", "Al", "N", "N", "Al", "N", "Al", "N", "N", "N", "N", "N", "Al", "Al", "Al", "Al", "Al", "N", "Al", "N", "Al", "N", "Al", "N", "Al", "N", "Al", "N", "Al", "N", "Al", "N", "Al", "N", "Al", "N", "Al", "N", "Al", "N", "Al", "N", "Al", "N", "Al", "N", "Al", "N", "Al", "N", "Al", "N", "Al", "N", "Al", "N", "Al", "N", "Al", "N", "Al", "N", "Al", "N", "Al", "N", "Al", "N", "Al", "N", "Al", "N", "Al", "N", "Al", "N", "Al", "N", "Al", "N", "Al", "N", "Al", "N", "Al", "N", "Al", "N", "Al", "N", "Al", "N", "Al", "N", "Al", "N", "Al", "Al", "Al", "Al", "N", "N", "N", "N", "N", "Al", "N", "Al", "N", "N", "Al", "Al", "Al", "N", "N", "Al", "Al", "Al", "N", "N", "N", "N", "Al", "Al", "N", "N", "Al", "Al", "B", "B", "B", "B", "B", "B", "B", "B", "B", "Ta", "Ta", "Ta", "Ta", "Ta", "Ta", "B", "B", "B", "B", "B", "B", "B", "B", "B", "B", "B", "B", "Ta", "Ta", "Ta", "Ta", "Ta", "Ta", "B", "B", "B", "B", "B", "B", "B", "B", "B", "B", "B", "B", "Ta", "Ta", "Ta", "Ta", "Ta", "Ta", "B", "B", "B", "B", "B", "B"], "cartesian_positions_angstrom": [[1.551, 8.586, -15.093], [1.55, 1.971, -15.09], [4.657, 8.599, -15.111], [1.552, 5.279, -15.167], [4.655, 1.965, -15.105], [4.655, 5.286, -15.126], [0.025, 3.634, -14.36], [3.08, 3.631, -14.362], [3.077, 6.913, -14.333], [0.025, 6.91, -14.337], [-0.005, 0.314, -14.124], [3.109, 0.322, -14.122], [1.554, 8.518, -13.365], [4.657, 8.461, -13.38], [1.551, 2.054, -13.34], [4.658, 2.109, -13.358], [1.553, 5.251, -13.399], [0.004, 8.351, -12.548], [3.098, 8.344, -12.543], [3.098, 2.261, -12.509], [0.005, 2.257, -12.512], [0.081, 4.936, -11.392], [3.024, 4.934, -11.4], [3.099, 3.022, -11.149], [0.006, 3.025, -11.154], [3.105, 0.14, -11.17], [0.001, 0.136, -11.169], [0.004, 8.178, -11.045], [3.103, 8.184, -11.041], [4.658, 5.553, -10.519], [1.554, 5.574, -10.362], [4.659, 7.467, -10.33], [1.554, 7.482, -10.291], [4.659, 2.511, -10.266], [4.66, 0.646, -10.268], [1.552, 0.639, -10.26], [1.552, 2.496, -10.25], [4.658, 5.005, -8.605], [1.553, 4.998, -8.548], [4.659, 3.118, -8.503], [4.659, 8.034, -8.513], [4.659, 9.939, -8.511], [1.552, 3.108, -8.488], [1.553, 9.946, -8.499], [1.553, 8.051, -8.489], [6.202, 5.575, -7.657], [3.115, 5.575, -7.657], [6.208, 0.603, -7.612], [3.11, 0.603, -7.613], [6.208, 2.508, -7.612], [3.11, 2.508, -7.613], [6.21, 7.469, -7.617], [3.108, 7.469, -7.617], [3.107, 0.012, -5.826], [3.107, 8.06, -5.823], [3.11, 4.99, -5.846], [3.107, 3.092, -5.823], [6.211, 0.012, -5.826], [6.211, 8.06, -5.823], [6.208, 4.99, -5.846], [6.211, 3.092, -5.822], [1.553, 7.475, -4.931], [1.553, 5.576, -4.931], [1.553, 2.501, -4.931], [1.553, 0.602, -4.931], [4.659, 7.475, -4.931], [4.659, 5.576, -4.931], [4.659, 2.501, -4.931], [4.659, 0.602, -4.931], [4.659, 0.014, -3.138], [4.659, 8.062, -3.138], [4.659, 4.988, -3.138], [4.659, 3.089, -3.138], [1.553, 0.014, -3.138], [1.553, 8.062, -3.138], [1.553, 4.988, -3.138], [1.553, 3.089, -3.138], [3.106, 7.475, -2.242], [3.106, 5.576, -2.242], [3.106, 2.501, -2.242], [3.106, 0.602, -2.242], [6.212, 7.475, -2.242], [6.212, 5.576, -2.242], [6.212, 2.501, -2.242], [6.212, 0.602, -2.242], [6.212, 0.014, -0.448], [6.212, 8.062, -0.448], [6.212, 4.988, -0.448], [6.212, 3.089, -0.448], [3.106, 0.014, -0.448], [3.106, 8.062, -0.448], [3.106, 4.988, -0.448], [3.106, 3.089, -0.448], [4.659, 7.475, 0.448], [4.659, 5.576, 0.448], [4.659, 2.501, 0.448], [4.659, 0.602, 0.448], [1.553, 7.475, 0.448], [1.553, 5.576, 0.448], [1.553, 2.501, 0.448], [1.553, 0.602, 0.448], [1.553, 0.014, 2.242], [1.553, 8.062, 2.242], [1.553, 4.988, 2.242], [1.553, 3.089, 2.242], [4.659, 0.014, 2.242], [4.659, 8.062, 2.242], [4.659, 4.988, 2.242], [4.659, 3.089, 2.242], [6.212, 7.475, 3.138], [6.212, 5.576, 3.138], [6.212, 2.501, 3.138], [6.212, 0.602, 3.138], [3.106, 7.475, 3.138], [3.106, 5.576, 3.138], [3.106, 2.501, 3.138], [3.106, 0.602, 3.138], [3.106, 0.014, 4.931], [3.106, 8.062, 4.931], [3.106, 4.988, 4.931], [3.106, 3.089, 4.931], [6.212, 0.014, 4.931], [6.212, 8.062, 4.931], [6.212, 4.988, 4.931], [6.212, 3.089, 4.931], [1.552, 7.472, 5.826], [1.552, 5.573, 5.824], [1.549, 2.503, 5.846], [1.552, 0.605, 5.824], [4.66, 7.472, 5.826], [4.66, 5.573, 5.824], [4.663, 2.503, 5.846], [4.66, 0.605, 5.824], [4.661, 4.982, 7.617], [1.551, 4.982, 7.617], [1.549, 9.968, 7.615], [4.663, 9.968, 7.615], [1.549, 8.063, 7.613], [4.663, 8.063, 7.613], [1.544, 3.088, 7.657], [4.668, 3.088, 7.658], [3.106, 5.564, 8.489], [3.106, 7.46, 8.501], [3.106, 0.621, 8.492], [0.0, 7.452, 8.513], [6.212, 5.547, 8.513], [6.212, 0.631, 8.507], [3.106, 2.511, 8.548], [0.0, 2.518, 8.606], [3.106, 9.958, 10.256], [3.106, 8.1, 10.262], [6.212, 8.106, 10.27], [-0.0, 9.971, 10.27], [3.106, 4.995, 10.291], [0.001, 4.98, 10.33], [3.106, 3.086, 10.362], [6.212, 3.066, 10.519], [4.655, 5.692, 11.044], [1.558, 5.694, 11.043], [1.555, 7.596, 11.172], [4.658, 7.595, 11.172], [1.558, 0.537, 11.158], [4.654, 0.538, 11.163], [1.634, 2.451, 11.4], [4.578, 2.452, 11.396], [4.652, 9.705, 12.514], [1.564, 9.712, 12.512], [4.656, 5.854, 12.548], [1.558, 5.854, 12.546], [3.105, 2.764, 13.4], [0.002, 9.563, 13.364], [3.104, 9.517, 13.345], [0.0, 5.972, 13.378], [3.108, 6.036, 13.366], [4.664, 7.776, 14.125], [1.549, 7.769, 14.124], [1.582, 4.431, 14.336], [4.63, 4.427, 14.336], [4.637, 1.148, 14.363], [1.577, 1.147, 14.36], [0.002, 2.79, 15.129], [0.002, 9.424, 15.113], [3.108, 2.784, 15.168], [0.003, 6.114, 15.109], [3.107, 9.43, 15.091], [3.109, 6.102, 15.098], [4.661, 9.427, 16.018], [4.66, 6.118, 16.004], [4.673, 2.79, 16.083], [1.556, 9.43, 16.015], [1.558, 6.116, 16.003], [1.545, 2.789, 16.08], [3.107, 7.779, 16.865], [3.108, 4.46, 16.91], [3.104, 1.12, 16.94], [0.008, 7.792, 16.877], [0.005, 4.444, 16.925], [0.009, 1.137, 16.945], [4.664, 9.421, 17.802], [4.661, 6.122, 17.779], [4.661, 2.784, 17.835], [1.555, 9.421, 17.8], [1.556, 6.122, 17.774], [1.558, 2.787, 17.833], [3.109, 9.432, 18.718], [3.11, 6.118, 18.674], [3.11, 2.783, 18.729], [0.004, 9.433, 18.724], [0.002, 6.118, 18.675], [0.004, 2.785, 18.735], [1.552, 7.771, 19.575], [1.554, 4.464, 19.576], [1.553, 1.125, 19.642], [4.668, 7.782, 19.578], [4.664, 4.448, 19.591], [4.665, 1.124, 19.653], [3.112, 9.42, 20.502], [3.098, 6.12, 20.428], [3.11, 2.784, 20.502], [0.002, 9.417, 20.508], [0.015, 6.123, 20.431], [0.003, 2.784, 20.503]]}}], "notes_on_the_results": {"notes": ["the search could add or remove atoms at the chemical potentials given, as if from a reservoir, and the interface energy includes what that gained; had the two crystals been their only source, with pure elements left over, the same cells would give 2.62 J/m², or less if those elements reacted in turn"]}, "run_times": ["structure search with the learned potential PET-MAD (222 atoms): 1,151 s on 16 vCPUs (AMD EPYC).", "r²SCAN relaxation in our DFT code (222 atoms): 184 s on 16 vCPUs (AMD EPYC).", "r²SCAN single point in our DFT code (222 atoms): 679 s on 16 vCPUs (AMD EPYC)."]}